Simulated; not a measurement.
{"formula": "V5WCr6", "space_group": "Cmmm", "property": "Bader charges", "method": {"name": "r²SCAN, with Bader's analysis of the density", "program": "our DFT code", "known_error": "In our tests on over 100 crystals, our DFT code's and VASP's mean charges of an element differed by 0.01 e in the median, and by about 0.3 e at most, in perchlorates, where our DFT code's match a calculation with all the electrons."}, "notes": ["Sites are numbered by element in the order of the structure's list, and are given only where an element's atoms differ by 0.05 e or more.", "A Bader charge is not an oxidation state: in a salt it's usually smaller, and in an alloy it also counts how the atoms share the space.", "Our own script averages the atoms' charges, and gives any maximum of the density on a bond between two like atoms of a non-metal or metalloid to those atoms.", "Electrons between the atoms, as in an electride, count as an atom's unless the density has a maximum there.", "The values leave out spin–orbit coupling.", "The remaining notes are on the crystal's structure and ground state.", "r²SCAN puts the magnetic metals Cr, Fe and Co too low in energy beside many of their compounds, so one that has been made can seem unstable, most of all where that element is among its competing phases.", "r²SCAN can give a metal moments that are too large, or that the real one lacks, and can choose the wrong order."], "values": {"mean_charges_e": {"V": 0.52, "W": -0.81, "Cr": -0.3}, "charges_of_unlike_sites_e": {"V1": 0.56, "V2": 0.46, "V3": 0.56, "Cr1": -0.23, "Cr2": -0.34}, "mean_basin_volumes_Å3": {"V": 11.3, "W": 18.5, "Cr": 13.3}}, "structure": {"cell": {"a": 4.179, "b": 12.538, "c": 5.909}, "sites": [["V", "2a", 0, 0, 0], ["V", "4i", 0, 0.333, 0], ["V", "4j", 0, 0.3314, 0.5], ["W", "2d", 0, 0, 0.5], ["Cr", "4l", 0, 0.5, 0.2479], ["Cr", "8n", 0, 0.1676, 0.2484]], "relaxed_in": "r²SCAN", "starting_structure": "a calculated one from the Alexandria database"}, "ground_state": {"method": "r²SCAN", "program": "our DFT code", "energy_above_hull_meV_per_atom": 56, "magnetic_order": "ferrimagnetic"}, "run_times": {"this_property": ["Our DFT code, r²SCAN single point with Bader charges (12 atoms, 560 k-points, spin-polarised): 63 s on 16 vCPUs (AMD EPYC)."]}}